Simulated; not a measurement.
{"formula": "RuAgZn", "space_group": "P4/nmm", "property": "electric field gradients and quadrupole couplings", "method": {"name": "r²SCAN", "program": "dft", "known_error": "In our tests on 74 crystals, 83 quadrupole couplings of various elements lay typically 10% from the measured ones, and within 25% four times in five, though small ones can be far off."}, "caution": "Some of these results are doubtful; see the notes after them.", "structure": {"origin_choice": 2, "cell": {"a": 2.8, "c": 11.32}, "sites": [["Ru", "2c", 0.25, 0.25, 0.0718], ["Ag", "2c", 0.25, 0.25, 0.404], ["Zn", "2c", 0.25, 0.25, 0.77]], "relaxed_in": "r²SCAN", "starting_structure": "a calculated one from the Alexandria database"}, "values": {"sites": null}, "ground_state": {"method": "r²SCAN", "program": "dft", "energy_above_hull_meV_per_atom": 25, "magnetic_order": "none"}, "notes_on_the_results": {"notes": ["The gradients are for atoms at rest. Vzz is the tensor's principal value of largest size, in 10²¹ V/m², and η its asymmetry. C_Q is the size of eQVzz/h, for ⁶⁷Zn, which has spin 5/2 and Q = +122 mb (Stone, IAEA, INDC(NDS)-0833, 2021). None is given as a value, since a gradient at Zn didn't settle.", "The gradient at Zn didn't settle, since its Vzz of about −0.05 changes by 0.04 on a coarser mesh of k-points.", "Vzz at other sites: Ru −0.93, Ag +2.29.", "At another element's site that isn't called unsure, a coarser mesh of k-points may change the gradient by up to a quarter, or by 0.04 × 10²¹ V/m² where it is small."]}, "run_times": {"this_property": ["r²SCAN single point with electric field gradients (6 atoms, 4,410 k-points): 14 s on 16 vCPUs (AMD EPYC).", "r²SCAN single point with electric field gradients (6 atoms, 2,048 k-points): 26 s on 4 vCPUs (AMD EPYC).", "Together these used 5.5 vCPU-minutes."]}}